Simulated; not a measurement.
{"formula": "DyCu4Ag", "space_group": "F-43m", "property": "surface energy and work function", "of": {"face": "(1 0 0)", "termination": "half a plane of Ag, with 2 Cu at 0.89 Å beneath it as cut"}, "method": {"name": "r²SCAN on a slab", "program": "our DFT code", "known_error": "In our r²SCAN tests, work functions were 0.2 eV too low on average and up to 0.7 (37 faces of 16 crystals), and five elements' mean surface energies within 21% of measurement; compounds' are untested."}, "notes": ["The surface stress is rough: in our test on one face of a metal, it went from 0.8 to 1.9 N/m with the mesh and the thickness.", "The cut leaves half of one plane on each side, and a face that ends in a whole plane can have very different values.", "The cut breaks 24.0 Cu–Ag (2.93 Å), 16.0 Cu–Cu (2.52 Å), 16.0 Dy–Cu (2.93 Å) and 8.0 Dy–Ag (3.06 Å) bonds per nm², for the two new faces together.", "The slab is bare and stoichiometric. A learned potential (PET-OMat) chose its cut and starting positions, from which r²SCAN relaxed it. A reconstruction may have been missed, and no other thickness was tried.", "The remaining notes are on the crystal's structure and ground state.", "Dy is calculated as trivalent, with its 4f electrons held in the core, so their moment and levels are left out. Its PAW file is pslibrary's, regenerated with an added f projector that was set by agreement with VASP."], "structure": {"cell": {"a": 7.068}, "sites": [["Dy", "4a", 0, 0, 0], ["Cu", "16e", 0.6239, 0.6239, 0.6239], ["Ag", "4c", 0.25, 0.25, 0.25]], "relaxed_in": "r²SCAN", "starting_structure": "a calculated one from the Materials Project", "slab": {"atoms": 48, "thickness_A": 14.1, "surface_cell": {"a": 7.07, "b": 7.07, "gamma": 90.0}}}, "values": {"surface_energy_J_per_m2": 1.52, "work_function_eV": 4.28, "tensile_surface_stress_averaged_over_directions_N_per_m": 0.8, "outer_atoms_move_out_from_slab_middle_A": {"Ag": -0.25}}, "ground_state": {"method": "r²SCAN", "program": "our DFT code", "energy_above_hull_meV_per_atom": 0, "magnetic_order_without_4f_moments": "none"}, "notes_on_the_results": {"notes": ["Another cut of this face gives 1.53 J/m², as the mean of its two sides.", "Another cut of this face gives 1.55 J/m², as the mean of its two sides."]}, "run_times": {"this_property": ["The learned potential PET-OMat, first guess at the structure, which DFT may not use (6 atoms): 10 s on 4 vCPUs (Intel Xeon).", "The learned potential PET-OMat, screening and relaxations of candidate slabs, 3 runs (at most 112 atoms): from 43 s (1 face) to 3.4 min (7 faces) on 16 vCPUs, summing to 4.9 min.", "Our DFT code, r²SCAN relaxation in a fixed cell, 7 runs (cell with vacuum): from 25 s (24 atoms, 64 k-points, 5 steps) to 2.0 min (48 atoms, 32 k-points, 4 steps) on 16 vCPUs (AMD EPYC), summing to 6.5 min.", "Our DFT code, r²SCAN single point, 9 runs: from 33 s (24 atoms, 121 k-points, cell with vacuum) to 1.8 min (48 atoms, 66 k-points, cell with vacuum) on 16 vCPUs (AMD EPYC), summing to 9.0 min.", "Our DFT code, r²SCAN single point, 3 runs (6 atoms): from 74 s (1,936 k-points) to 2.6 min (2,288 k-points) on 4 vCPUs (AMD EPYC), summing to 5.3 min.", "Together these used 5.8 vCPU-hours.", "These runs were for 7 cuts of its faces together."]}}